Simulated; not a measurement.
{"formula": "CsLiPbCl4", "space_group": "P2_1/m", "property": "band gap", "method": {"name": "HSE06, without phonons or spin–orbit coupling, but for the values that name the coupling", "program": "dft", "known_error": "In our tests on ten halides of Tl or Pb, HSE06 without spin–orbit coupling missed the measured gap by 0.3 eV on average, either way."}, "notes": ["HSE06's band edges were sought on its k-mesh, at points where the ground state's bands lie at or near their edges, and where its own levels pointed to a narrower gap. So a place that symmetry doesn't fix is usually taken from those bands, and is only rough.", "The change that spin–orbit coupling makes to the gap is from HSE06 made self-consistent with it.", "If this is a halide perovskite, its gap with the coupling is far too narrow: in our tests by 0.5 eV with germanium, and in static cubic cells by 1.1 to 2.1 with tin and 1.5 with lead.", "Coordinates of k are in the reciprocal axes of the conventional cell."], "caution": "The crystal's structure or ground state is in some doubt; see the notes after the results.", "values": {"band_gap_eV": 4.95, "gap_type": "indirect", "valence_top_at": "near k = (0, 0.3, 0.5)", "conduction_bottom_at": "near k = (0.5, 0.3, 0)", "least_direct_gap_eV": 5.06, "least_direct_gap_at": "near k = (0.5, 0.3, 0)", "band_gap_with_spin_orbit_eV": 4.34, "least_direct_gap_with_spin_orbit_eV": 4.44}, "structure": {"cell": {"a": 6.44, "b": 6.975, "c": 10.015, "beta": 118.51}, "sites": [["Cs", "2e", 0.1533, 0.25, 0.4314], ["Li", "2e", 0.6666, 0.25, 0.8074], ["Pb", "2e", 0.2755, 0.25, 0.9568], ["Cl", "2e", 0.841, 0.25, 0.6557], ["Cl", "2e", 0.9347, 0.25, 0.0596], ["Cl", "4f", 0.4196, 0.5062, 0.781]], "relaxed_in": "r²SCAN+rVV10", "starting_structure": "a calculated one from the Alexandria database"}, "ground_state": {"method": "r²SCAN+rVV10", "program": "dft", "energy_above_hull_meV_per_atom": 25, "band_gap_eV": 4.33, "band_gap_with_spin_orbit_eV": 3.71, "magnetic_order": "none"}, "notes_on_the_results": {"notes": ["The remaining notes are on the crystal's structure and ground state.", "The crystal's relaxation moved far from the starting structure."]}, "run_times": {"this_property": ["HSE06 single point with band energies, 2 runs (14 atoms): 17 s (18 k-points, bands at 9 k-points) and 33 s (12 k-points, bands at 2 k-points) on 16 vCPUs (Intel Xeon).", "HSE06+SOC single point with band energies (14 atoms, 12 k-points, bands at 2 k-points): 74 s on 16 vCPUs (Intel Xeon).", "Together these used 33 vCPU-minutes."]}}